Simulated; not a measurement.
{"formula": "CdGa4Sb4Se", "space_group": "R3m", "property": "band gap under pressure", "method": {"name": "r²SCAN+rVV10, from cells of slightly less and more volume with the shape and atoms relaxed, at 0 K", "program": "dft", "known_error": "In our tests of r²SCAN on nine mostly stiff crystals without moments, the gap's dE/d ln V was on average 1.0 eV from the measured one and its dE/dP 7 meV per GPa, though a soft crystal's error per GPa can be many times that."}, "notes": ["The remaining notes are on the crystal's structure and ground state.", "The ground state's two gaps alone don't show whether spin–orbit coupling has inverted the bands.", "With spin–orbit coupling a gap in r²SCAN+rVV10 is usually too narrow, unless the bands are inverted, so it needn't be nearer the real one than the gap without."], "caution": "Some of these results are doubtful; see the notes after them.", "structure": {"cell": {"a": 4.312, "c": 53.014}, "sites": [["Cd", "3a", 0, 0, 0], ["Ga", "3a", 0, 0, 0.1981], ["Ga", "3a", 0, 0, 0.3986], ["Ga", "3a", 0, 0, 0.5979], ["Ga", "3a", 0, 0, 0.7982], ["Sb", "3a", 0, 0, 0.1481], ["Sb", "3a", 0, 0, 0.5479], ["Sb", "3a", 0, 0, 0.7481], ["Sb", "3a", 0, 0, 0.9478], ["Se", "3a", 0, 0, 0.3526]], "relaxed_in": "r²SCAN+rVV10", "starting_structure": "a calculated one, made by putting other elements into a structure from the Materials Project or the Crystallography Open Database and relaxing it with the learned potential PET-OMat"}, "values": {"gap_slope_with_pressure_meV_per_GPa": 99.8, "gap_slope_with_log_volume_eV": -5.51, "least_direct_gap_slope_with_log_volume_eV": -5.51, "hydrostatic_bulk_modulus_GPa": 55.2}, "ground_state": {"method": "r²SCAN+rVV10", "program": "dft", "energy_above_hull_meV_per_atom": 7, "band_gap_eV": 0.46, "band_gap_with_spin_orbit_eV": 0.24, "magnetic_order": "none"}, "notes_on_the_results": {"notes": ["With 2% less and more volume (steps of 0.02 in ln V), and the shape and atoms relaxed, the pressure changes by +1.16 and −1.05 GPa, which is a bulk modulus of 55.2 GPa. Each 1% of volume changes a by 0.34% and c by 0.32%.", "The r²SCAN+rVV10 gap changes by +105 meV when squeezed and by −115 meV when stretched, so dE/d ln V is −5.51 eV and dE/dP is 99.8 meV per GPa.", "The gap stays direct, so the least direct gap has nearly the same slope.", "Spin–orbit coupling may invert the bands, and these values, which leave it out, could then be far off.", "The remaining notes are on the crystal's structure and ground state.", "In r²SCAN+rVV10, a gap as narrow as this crystal's is often half the real one, or less."]}, "run_times": {"this_property": ["r²SCAN+rVV10 relaxation in a fixed cell, 5 runs (10 atoms, 169 k-points): from 23 s (3 steps) to 65 s (5 steps) on 16 vCPUs (AMD EPYC), summing to 3.2 min.", "r²SCAN+rVV10 single point with band energies, 3 runs (10 atoms, 100 k-points, bands at 19 k-points): 22 to 23 s each on 4 vCPUs (AMD EPYC), summing to 67 s.", "Together these used 55 vCPU-minutes."]}}